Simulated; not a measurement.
{"formula": "V2Pd6Cu", "space_group": "Fmmm", "property": "Bader charges", "method": {"name": "r²SCAN, with Bader's analysis of the density", "program": "our DFT code", "known_error": "In our tests on over 100 crystals, our DFT code's and VASP's mean charges of an element differed by 0.01 e in the median, and by about 0.3 e at most, in perchlorates, where our DFT code's match a calculation with all the electrons."}, "notes": ["Sites are numbered by element in the order of the structure's list, and are given only where an element's atoms differ by 0.05 e or more.", "A Bader charge is not an oxidation state: in a salt it's usually smaller, and in an alloy it also counts how the atoms share the space.", "Our own script averages the atoms' charges, and gives any maximum of the density on a bond between two like atoms of a non-metal or metalloid to those atoms.", "Electrons between the atoms, as in an electride, count as an atom's unless the density has a maximum there.", "The remaining notes are on the crystal's structure and ground state.", "r²SCAN can give a metal moments that are too large, or that the real one lacks, and can choose the wrong order."], "caution": "The crystal's structure or ground state is in some doubt; see the notes after the results.", "values": {"mean_charges_e": {"V": 1.21, "Pd": -0.42, "Cu": 0.07}, "charges_of_unlike_sites_e": {"Pd1": -0.36, "Pd2": -0.44}, "mean_basin_volumes_Å3": {"V": 9.8, "Pd": 16.2, "Cu": 11.3}}, "structure": {"cell": {"a": 3.918, "b": 11.145, "c": 11.757}, "sites": [["V", "8i", 0, 0, 0.3362], ["Pd", "8h", 0, 0.3422, 0], ["Pd", "16m", 0, 0.1564, 0.167], ["Cu", "4a", 0, 0, 0]], "relaxed_in": "r²SCAN", "starting_structure": "a calculated one from the Alexandria database"}, "ground_state": {"method": "r²SCAN", "program": "our DFT code", "energy_above_hull_meV_per_atom": 13, "magnetic_order": "antiferromagnetic", "kind_of_order_is_decided_in_this_method": false}, "notes_on_the_results": {"notes": ["The remaining notes are on the crystal's structure and ground state.", "The magnetic order is undecided, since the lowest states are too close to rank with confidence."]}, "run_times": {"this_property": ["Our DFT code, r²SCAN single point with Bader charges (18 atoms, 324 k-points, spin-polarised): 53 s on 16 vCPUs (AMD EPYC)."]}}